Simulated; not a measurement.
{"formula": "YPdSb", "space_group": "F-43m", "property": "dielectric response", "method": {"name": "r²SCAN perturbation theory, at 0 K", "program": "dft"}, "notes": ["The indices and the reflectance, at normal incidence, hold well below the gap and above the vibrations, and the polarisability is by Clausius and Mossotti's relation.", "The listed frequencies are harmonic, at Γ and transverse, with each degenerate set given once. Stability away from Γ wasn't calculated.", "The static permittivity is for a cell that keeps its shape, so it leaves out any part from a piezoelectric strain.", "The values leave out spin–orbit coupling."], "caution": "Some of these results are doubtful; see the notes after them.", "values": {"static_permittivity": 18.0, "electronic_permittivity": 15.7, "ionic_permittivity": 2.31, "refractive_index": 3.96, "principal_refractive_indices": [3.961, 3.961, 3.961], "birefringence": 0.0, "reflectance_below_the_gap": 0.356, "electronic_polarisability_Å3_per_formula_unit": 14.1, "static_permittivity_tensor": [[18.0, 0, 0], [0, 18.0, 0], [0, 0, 18.0]], "electronic_permittivity_tensor": [[15.7, 0, 0], [0, 15.7, 0], [0, 0, 15.7]], "born_charges_e": [{"site": "Y", "mean": 2.4}, {"site": "Pd", "mean": -1.77}, {"site": "Sb", "mean": -0.63}], "infrared_active_frequencies_cm-1": [142, 174], "permittivity_that_each_adds": [0.2, 2.11], "other_optical_frequencies_cm-1": [], "highest_polar_longitudinal_frequency_cm-1": 185}, "structure": {"cell": {"a": 6.575}, "sites": [["Y", "4a", 0, 0, 0], ["Pd", "4c", 0.25, 0.25, 0.25], ["Sb", "4b", 0.5, 0.5, 0.5]], "relaxed_in": "r²SCAN", "starting_structure": "a calculated one from the Materials Project"}, "ground_state": {"method": "r²SCAN", "program": "dft", "energy_above_hull_meV_per_atom": 0, "magnetic_order": "none"}, "notes_on_the_results": {"notes": ["The k-mesh may be coarse for the vibrations. It wasn't refined further, since a small error in their forces would change the static permittivity by under 4%.", "The least direct gap is only 1.12 eV in r²SCAN, whose gaps are usually too narrow, so the electronic permittivity and the figures that grow with it may be too large. In our tests r²SCAN's ε∞ was 7% above measurement in GaAs, but 29% in Cu₂O, whose band edge has d states.", "Of the 2.31 that the ions add to the mean permittivity, 2.11 comes from the vibration at 174 cm⁻¹ (kinetic energy 72% Y, 15% Pd and 13% Sb) and 0.20 from that at 142 cm⁻¹ (51% Pd and 48% Sb). The polar vibrations' mean frequency, weighted by what each adds and taken over inverse squares, is 170 cm⁻¹.", "The lowest optical vibration's kinetic energy is 51% Pd and 48% Sb, and the highest one's 72% Y, 15% Pd and 13% Sb.", "With so narrow a gap the electronic permittivity can be far off.", "The remaining notes are on the crystal's structure and ground state.", "Without spin–orbit coupling, a narrow gap in r²SCAN of a compound of Sb, Te, Hg or Tl can be too wide as well as too narrow."], "on_the_method": {"known_error": "In our tests against measurements, in r²SCAN, electronic permittivities over 5, in transition metals' compounds, were typically 16% too high (12 crystals), and static ones under 20 in those compounds were 13% off (10, mostly measured at room temperature)."}}, "run_times": {"this_property": ["r²SCAN DFPT Γ-point phonons, permittivity and Born charges with their ground state (3 atoms, 7×7×7 k-mesh, further k-points of its own for the field's response): 26 s on 4 vCPUs (AMD EPYC)."]}}